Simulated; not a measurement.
{"formula": "Y6NiGa2", "space_group": "P-62m", "property": "electric field gradients and quadrupole couplings", "method": {"name": "r²SCAN", "program": "our DFT code", "known_error": "In our tests on 74 crystals, none a known magnet or with a U, 83 quadrupole couplings lay typically 10% from the measured ones, but small ones can be far off, and in four salts with nearly degenerate d orbitals Fe's Mössbauer splittings were mostly 1.6 to 3 times too large."}, "notes": ["The gradients are for atoms at rest. Vzz is the tensor's principal value of largest size. A coupling is the size of eQVzz/h, for the isotope's tabulated quadrupole moment Q (Stone, IAEA, INDC(NDS)-0833, 2021). A site's number counts its element's sites in the structure's order.", "The gradient at Ni is less sure than the known error says. In our repeats of gradients over 0.3 × 10²¹ V/m² that passed our other checks, our DFT code's and VASP's sizes differed by over a quarter at 17 of 48 sites of Ni and 12 of 44 of Ir, against 4% of all others.", "The gradients are those of the magnetic state, whose order, uneven filling of the orbitals or slight distortion can give a site a gradient or an asymmetry that the structure's symmetry forbids. Where it makes a site's atoms differ, the largest is given. An NQR line leaves out the hyperfine field of that order, which would split it.", "The remaining notes are on the crystal's structure and ground state.", "r²SCAN can give a metal moments that are too large, or that the real one lacks, and can choose the wrong order."], "caution": "Some of these results are doubtful; see the notes after them.", "structure": {"cell": {"a": 8.434, "c": 3.777}, "sites": [["Y", "3f", 0.4085, 0, 0], ["Y", "3g", 0.7563, 0, 0.5], ["Ni", "1a", 0, 0, 0], ["Ga", "2d", "1/3", "2/3", 0.5]], "relaxed_in": "r²SCAN", "starting_structure": "a calculated one from the Alexandria database"}, "values": {"sites": {"Y1": {"Vzz_1e21_V_per_m2": -3.9, "asymmetry": 0.67}, "Y2": {"Vzz_1e21_V_per_m2": -1.44, "asymmetry": 0.26}, "Ni": {"Vzz_1e21_V_per_m2": 7.51, "asymmetry": 0.0, "isotope": "61Ni", "quadrupole_coupling_size_MHz": 29.4, "highest_NQR_line_MHz": 14.7}, "Ga": {"Vzz_1e21_V_per_m2": 10.1, "asymmetry": 0.0, "Vzz_axis": "along c", "isotope": "69Ga", "quadrupole_coupling_size_MHz": 41.7, "highest_NQR_line_MHz": 20.9}}}, "ground_state": {"method": "r²SCAN", "program": "our DFT code", "energy_above_hull_meV_per_atom": 45, "magnetic_order": "ferromagnetic"}, "notes_on_the_results": {"notes": ["By Löwdin's projections, Ga's p orbital along the axis of Vzz holds 0.72 electrons, and the two across it 0.98 each on average. These counts move charge from anions to cations, so they compare only between sites with like neighbours, and to about 0.03 electron. In our tests such counts followed large changes of a gradient, but not always those of about 10%.", "At Y1, Y2 and Ni, a coarser mesh of k-points may change the gradient by up to a quarter, or by 0.04 × 10²¹ V/m² where it is small."]}, "run_times": {"this_property": ["Our DFT code, r²SCAN single point with electric field gradients, 2 runs (9 atoms, spin-polarised): 69 s (1,088 k-points) and 2.1 min (2,200 k-points) on 16 vCPUs (AMD EPYC).", "Our DFT code, r²SCAN single point (9 atoms, 468 k-points, spin-polarised): 2.4 min on 4 vCPUs (AMD EPYC).", "Together these used 61 vCPU-minutes."]}}